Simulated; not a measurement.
{"formula": "MgSnN2", "space_group": "Pna2_1", "property": "point defect", "of": {"defect": "Sb on Sn's site"}, "method": {"name": "DD-RSH-CAM supercell at one k-point, with the atoms held where r²SCAN left them after a search in PBEsol, and corrected for its size", "program": "VASP 6.6.1, with our DFT code for the band gap and the permittivities, and pydefect 0.10.1 for the correction", "known_error": "Seventeen donors' levels were 0.19 eV from measured ones on average, but the six deeper than 0.1 eV were 0.4 off and the worst 1.7."}, "notes": ["Charges from +1 to −1 were calculated, in a supercell of 64 atoms whose images lie 10.6 Å apart. There, at one mean-value k-point, away from Γ, VASP relaxed eleven defect structures with PBEsol, and then, with r²SCAN, the best at each charge that the defect held. A relaxation stops, often at its first step in the second functional, once it is predicted to gain under 4 meV more in the first or 8 meV in the second, and that gain is counted. One that runs out of steps may have up to 50 meV left. The size correction (after Kumagai and Oba) uses a static permittivity of 8.8 to 10.4 by axis.", "Only the nearest neighbours are listed, so longer bonds may be left out.", "A shallow level's depth isn't the hybrid's own, since the model takes its mass and permittivity from the study in r²SCAN.", "The remaining notes are on the crystal's structure and ground state.", "The gap in r²SCAN is typically 20 to 30% too narrow, by our tests."], "caution": "Some of these results are doubtful; see the notes after them.", "values": {"host_band_gap_eV": 2.7, "stable_charges": [1, 0], "transition_levels": [{"charges": "+1/0", "above_valence_band_eV": 2.68, "below_conduction_band_eV": 0.03, "kind": "shallow donor"}]}, "structure": {"cell": {"a": 5.913, "b": 6.878, "c": 5.477}, "sites": [["Mg", "4a", 0.0831, 0.1246, 0], ["Sn", "4a", 0.0834, 0.6257, 0.0029], ["N", "4a", 0.0788, 0.6221, 0.382], ["N", "4a", 0.0852, 0.1276, 0.3843]], "relaxed_in": "r²SCAN", "starting_structure": "a calculated one from the Materials Project"}, "ground_state": {"method": "r²SCAN", "program": "our DFT code", "energy_above_hull_meV_per_atom": 0, "magnetic_order": "none"}, "notes_on_the_results": {"notes": ["VASP then ran DD-RSH-CAM on two of the defect's structures and on the perfect cell, with the atoms held. Those are the states that were stable in r²SCAN or might become so, and the hybrid hasn't tested any other charge. The valence-band top is the perfect cell's highest level, moved by r²SCAN's step from its k-point to the true top, and the gap of 2.7 eV is DD-RSH-CAM's by our DFT code. These values leave out spin–orbit coupling, which hardly changes the ground state's gap. DD-RSH-CAM's share of exact exchange falls from 100% at short range to 18% at long range, which is the inverse of the crystal's electronic permittivity, and is half way between at 0.4 Å.", "As the Fermi level rises through the gap, the defect's charge goes from +1 to 0. (+1/0) is shallow: no deeper state of its electron was found, and a hydrogen-like model with a calculated band mass of 0.19 free-electron masses binds it by roughly 0.029 eV. No negative state was found to be stable in the gap.", "Counting from the valence-band top, the study from r²SCAN's energies, in HSE06's gap of 2.3 eV, has (+1/0) shallow, about 0.029 eV from the conduction-band bottom by a hydrogen-like model.", "At a charge of +1, it has 4 N at 2.01 Å, where Sn had 4 N at 2.07 Å.", "In DD-RSH-CAM some of the charge is in a band at a charge of 0, so that state is left out.", "At a charge of −1 the extra electrons spread widely from each of the search's usual starting structures that settled in PBEsol, whose conduction band lies too low. So four distorted starting structures were relaxed again at a k-point where that band lies 0.84 eV higher. The lowest structure that kept those electrons localised was relaxed in r²SCAN at the usual k-point, and kept them there too.", "These further numbers aren't settled. A state at a charge of 0 isn't counted, since some of the charge is in a band. If it is counted, then by DD-RSH-CAM's own states, at +1 and 0, (+1/0) lies 0.47 eV inside the conduction band. The energy of so spread an electron depends on the cell. At its one k-point, the perfect crystal's lowest empty level lies 1.07 eV above the conduction-band bottom, and the electron gains up to 0.34 eV by exchange with itself."]}, "run_times": {"this_property": ["Our DFT code, r²SCAN DFPT permittivity and Born charges with their ground state (16 atoms, 72 k-points, 294-point k-mesh for the density and further k-points of its own for the field's response): 92 s on 16 vCPUs (Intel Xeon).", "Our DFT code, RPA@r²SCAN dielectric matrix at one q-point with its ground state (16 atoms, 2 k-points, 929 empty bands, 150 eV screening cutoff): 19 s on 16 vCPUs (AMD EPYC).", "Our DFT code, DD-RSH-CAM single point (16 atoms, 54 k-points): 70 s on 16 vCPUs (AMD EPYC).", "Our DFT code, r²SCAN single point (16 atoms, 48 k-points): 25 s on 4 vCPUs (AMD EPYC 7R43).", "Our DFT code, HSE06 single point (16 atoms, 54 k-points): 64 s on 16 vCPUs (Intel Xeon).", "Our DFT code, r²SCAN single point with band energies (16 atoms, 108 k-points, bands at 4 k-points): 27 s on 4 vCPUs (Intel Xeon Platinum 8488C).", "Our DFT code, r²SCAN DFPT Γ-point phonons, permittivity and Born charges with their ground state (16 atoms, 72 k-points, 294-point k-mesh for the density and further k-points of its own for the field's response): 64 s on 16 vCPUs (AMD EPYC).", "pydefect, finite-size charge corrections, 12 runs: 2 s each on 4 vCPUs, summing to 24 s.", "Its runs, timed or not, include those on the perfect crystal, and the semilocal search for the defect's structures."]}}